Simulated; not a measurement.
{"formula": "Ba4Au3Ge20", "space_group": "Pm-3n", "property": "relaxed structure and ground state", "method": {"name": "BEEF-vdW", "program": "VASP 6.6.1", "in_general": "The crystal is relaxed with density functional theory in VASP, a plane-wave PAW code, using BEEF-vdW, a nonlocal van der Waals functional that was trained on molecules, solids and surfaces, with spin. DFT starts from a learned potential's guess (PET-MAD or PET-OMat) where that lies near the starting structure, and from the starting structure too where the guess goes far. A few collinear magnetic orders are tried wherever a moment survives, and the relaxation keeps the starting symmetry unless such an order lowers it. All this is at 0 K, for perfectly ordered crystals, without zero-point energy, spin–orbit coupling or a Hubbard U. VASP gives the energies, forces and stresses, and our own optimiser moves the atoms and the cell, with the stress corrected for the finite cutoff."}, "values": {"volume_Å3_per_atom": 25.04, "density_g_per_cm3": 6.37, "formation_energy_eV_per_atom": -0.305, "band_gap_eV": 0.0, "magnetic_order": "none"}, "structure": {"cell": {"a": 11.058}, "sites": [["Ba", "2a", 0, 0, 0], ["Ba", "6c", 0.25, 0, 0.5], ["Au", "6d", 0.25, 0.5, 0], ["Ge", "16i", 0.1829, 0.1829, 0.1829], ["Ge", "24k", 0, 0.116, 0.3081]], "relaxed_in": "BEEF-vdW", "starting_structure": "a calculated one from the Materials Project", "before_relaxation": {"space_group": "Pm-3n", "cell": {"a": 11.004}, "sites": [["Ba", "2a", 0, 0, 0], ["Ba", "6c", 0.25, 0, 0.5], ["Au", "6d", 0.25, 0.5, 0], ["Ge", "16i", 0.1831, 0.1831, 0.1831], ["Ge", "24k", 0, 0.1167, 0.3086]]}}, "notes_on_the_results": {"notes": ["Relaxed Ba₄Au₃Ge₂₀: space group Pm-3n, 54 atoms in the primitive cell, 25.04 Å³ per atom, 6.37 g/cm³", "Neighbours: Ba1 has 20 Ge (8 at 3.50 and 12 at 3.64 Å). Ba2 has 16 Ge (8 at 3.71 and 8 at 4.12 Å) and 4 Au at 3.91 Å [4 more Ge at 4.29 Å]. Au has 4 Ge at 2.59 Å and 4 Ba at 3.91 Å. Ge1 has 4 Ge (3 at 2.56 and 1 at 2.57 Å), 4 Ba (1 at 3.50 and 3 at 4.12 Å) and 3 Au at 4.12 Å [9 more Ge at 4.04 to 4.15 Å]. Ge2 has 3 Ge (2 at 2.56 and 1 at 2.57 Å), 1 Au at 2.59 Å and 3 Ba (1 at 3.64 and 2 at 3.71 Å) [1 more Ba at 4.29 Å].", "Formation energy: −0.305 eV per atom, from bcc Ba (space group Im-3m), fcc Au (space group Fm-3m) and Ge (space group Fd-3m).", "Magnetism: no moments survive from a start with parallel spins.", "Band gap (BEEF-vdW): none, so it is a metal. Its Fermi level lies about 0.2 eV below a gap of about 0.4 eV, with 2 holes between them for every 54 atoms. The density of states at the Fermi level, averaged over about 0.1 eV, is 0.29 per eV per atom."]}, "run_times": {"this_calculation": ["The learned potential PET-MAD, first guess at the structure, which DFT may not use (54 atoms): 13 s on 4 vCPUs (AMD EPYC).", "VASP, BEEF-vdW single point, 2 runs (54 atoms): 6.6 min (4 k-points, spin-polarised, light settings) and 46 min (54 k-points) on 32 vCPUs.", "The learned potential PET-OMat, finite-difference Hessian to precondition DFT's relaxation, 2 runs (54 atoms): 10 to 13 s each on 4 vCPUs (AMD EPYC).", "VASP, BEEF-vdW relaxation, unconverged (54 atoms, 3×3×3 k-mesh, 26 steps): 4.4 h on 32 vCPUs (AMD EPYC).", "VASP, BEEF-vdW relaxation (54 atoms, 3×3×3 k-mesh, 9 steps): 2.4 h on 32 vCPUs (AMD EPYC).", "VASP, BEEF-vdW single point with band energies (54 atoms, 32 k-points, bands at 26 k-points): 1.8 h on 32 vCPUs (AMD EPYC).", "Together these used 304 vCPU-hours."]}}